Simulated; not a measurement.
{"fragment": "CH3CH(CH3)CH3", "formula": "C4H10", "face": "RhAl(110)", "about": "Part of a network of reactions for the thermal atomic layer deposition of RhAl on itself. The slab was cut from the crystal at rev-vdW-DF2's lattice (a = 2.990 Å), and is 6.4 Å thick, with its lowest 50% of atoms held and Al and Rh outermost. In rev-vdW-DF2 it had the lowest surface energy of 8 endings of 5 low-index faces that aren't polar, each in its smallest cell, at chemical potentials midway between those of the film's equilibria with its two neighbouring solids. In rev-vdW-DF2's tests of this slab with Cl, CO and an adatom, a finer k-mesh than the energies' moved an energy of adsorption by up to 0.04 eV (2.3%), a wider cell (where the site was the same) by 0.009 eV (0.5%), and more held layers by 0.06 eV (3.7%), where the percentages are of those energies' mean size.", "method": "Plane-wave PAW DFT. rev-vdW-DF2 made the structures and vibrations, from starts that learned potentials proposed, and r²SCAN+rVV10, optB88-vdW and RPBE are single points on those structures. optB88-vdW is close kin to rev-vdW-DF2, so their agreement shows little, and RPBE has no dispersion, so it binds large fragments too weakly. A star marks what is adsorbed. Each fragment is alone in its cell on a clean face, where a film that grows is crowded and rough. Energies are electronic, with no zero-point energy unless they say so. The slab is Al32Rh32, with its lowest 32 atoms held, in a cell of 1.01 nm² by 25 Å, with a dipole correction. Its k-mesh is 2×2 shifted for structures and 3×3 for energies, which are extrapolated from a Gaussian smearing of 0.2 eV. Each energy had a search for lower electronic states. rev-vdW-DF2's also tested for a magnet, and the other methods have spin only where it found one. Free molecules and solids were relaxed in rev-vdW-DF2 too, in cells and meshes of their own, and each method has one cutoff for them and the slab. Atoms count as bonded within 1.22 times the sum of their covalent radii plus 0.1 Å, and hollows of different stacking aren't told apart. Wavenumbers are with the slab held still, so by the reduced mass the stretch of a bond to one of its atoms is too low, by up to about half where that atom is much the lighter.", "search": "The learned potential PET-MAD relaxed 112 starts, which were made by docking it at random sites. It then tried 64 changes to the lowest. Another learned potential relaxed 144 more starts. DFT relaxed 5 of the proposed structures.", "known_errors": ["Against 9 binding energies of H, O and small molecules on Ru, Rh and Ir, derived from measurements, the mean absolute error was 0.33 eV (29% of the mean size) in rev-vdW-DF2, 0.49 (43%) in r²SCAN+rVV10, 0.33 (29%) in optB88-vdW and 0.29 (25%) in RPBE. In rev-vdW-DF2, all of them were too strong. RPBE's error is mostly that of NH₃ and two alkanes, which it binds too weakly or not at all. In rev-vdW-DF2, 7 differences between them of over 0.2 eV (0.61 on average) were 25% off, and 100% had the right sign. So rev-vdW-DF2 missed our pass mark (0.2 eV and 25%, with differences under 50% off and 85% right in sign). Trends between faces are barely tested. No measured case had a halogen, a precursor or a large ligand, or was on Mo or a compound.", "A random 75 early fragments were searched again, about three times as hard and from another seed. In rev-vdW-DF2 that found a state over 0.1 eV lower (3% of a mean formation energy) in 6 of them, by at most 0.8 eV. The larger ones among them had had about 50 to 65 starts on PET-MAD, where later ones have 112."], "adsorption_energy_eV": {"reaction": "CH3CH(CH3)CH3(g) → CH3CH(CH3)CH3*", "rev-vdW-DF2": -0.49, "r²SCAN+rVV10": -0.58, "optB88-vdW": -0.56, "RPBE": 0.22, "range": "0.80 eV, 173% of their mean size (0.09 eV without RPBE)", "signs": "differ, but only by RPBE's"}, "formation_energy_eV": {"reaction": "4 CH4(g) → CH3CH(CH3)CH3* + 3 H2(g)", "rev-vdW-DF2": 1.4, "r²SCAN+rVV10": 1.58, "optB88-vdW": 1.34, "RPBE": 2.59, "range": "1.25 eV, 72% of their mean size (0.24 eV without RPBE)", "signs": "agree"}, "desorption": {"about": "Whole, by detailed balance with an ideal gas, assuming that every collision sticks with no barrier, on 15 sites a nm². It may react sooner. The adsorbate's atoms vibrate harmonically on a rigid slab, with imaginary modes and those under 50 cm⁻¹ raised to that, which understates the entropy of what is loosely bound.", "°C": [200, 300, 400], "rev-vdW-DF2_zero_point_change_on_adsorbing_eV": -0.02, "free_energy_of_adsorption_at_10_Pa_eV": {"rev-vdW-DF2": [0.62, 0.84, 1.07], "r²SCAN+rVV10": [0.54, 0.76, 0.98], "optB88-vdW": [0.55, 0.77, 1.0]}, "log10_rate_constant_per_s": {"rev-vdW-DF2": [10.6, 11.4, 11.9], "r²SCAN+rVV10": [9.7, 10.7, 11.3], "optB88-vdW": [9.8, 10.8, 11.4], "range": [0.9, 0.7, 0.6]}, "unbound_at_this_structure_or_too_weakly_bound_for_a_rate_in": ["RPBE"]}, "in_rev-vdW-DF2": {"bonded": "no bond to the slab", "bonds_to_the_slab_Å": "none, and the nearest contact is 2.08 Å", "own_bonds_Å": {"C1–C5": 1.52, "C5–H6": 1.14, "C5–C7": 1.52, "C5–C11": 1.52}, "bader_charge_e": -0.02, "bader_charges_e": {"C1": 0.02, "C5": 0.07, "C7": 0.02, "C11": 0.02}, "work_function_eV": {"clean": 5.05, "with_it": 4.63}, "largest_move_of_a_slab_atom_Å": 0.04, "wavenumbers_cm-1": "37 43 49 90 107 115 231 266 271 359 365 440 785 880 881 928 953 954 1130 1130 1159 1246 1247 1346 1347 1374 1419 1423 1426 1444 1447 1454 2423 2915 2916 2921 2978 2981 2983 2985 2987 2988", "structure_Å": "C1 0.00 0.00 3.50; H2 -0.88 0.56 3.15; H3 -0.07 -1.03 3.11; H4 -0.06 -0.05 4.60; C5 1.30 0.67 3.07; H6 1.31 0.67 1.93; C7 1.36 2.13 3.50; H8 0.48 2.70 3.14; H9 2.27 2.63 3.11; H10 1.38 2.21 4.60; C11 2.52 -0.11 3.53; H12 2.50 -1.15 3.17; H13 2.57 -0.14 4.63; H14 3.46 0.35 3.17"}, "run_times": ["a search for a fragment's poses with the learned potential PET-MAD (78 atoms): 365 s on 16 vCPUs (Intel Xeon).", "relaxations with a learned potential, and not DFT (78 atoms): 17 s on one shared H100.", "rev-vdW-DF2 relaxation of a slab, 6 runs (64 to 78 atoms): 21 to 471 s each on 16 vCPUs (AMD EPYC, Intel Xeon).", "rev-vdW-DF2 single point on a slab, with a search for lower electronic states, 3 runs (64 to 78 atoms): 12 to 187 s each on 16 vCPUs (AMD EPYC).", "r²SCAN+rVV10 single point on a slab, with a search for lower electronic states, 2 runs (64 to 78 atoms): 72 to 227 s each on 16 vCPUs (AMD EPYC, Intel Xeon).", "optB88-vdW single point on a slab, with a search for lower electronic states, 2 runs (64 to 78 atoms): 21 to 34 s each on 16 vCPUs (AMD EPYC).", "RPBE single point on a slab, with a search for lower electronic states, 2 runs (64 to 78 atoms): 18 to 25 s each on 16 vCPUs (AMD EPYC).", "rev-vdW-DF2 force constants of an adsorbate by finite differences in the DFT code, 3 runs (78 atoms): 216 to 448 s each on 16 vCPUs (AMD EPYC)."]}